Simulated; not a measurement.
{"formula": "NbV2Pt9", "space_group": "P4/mmm", "property": "plasma frequency and Fermi velocity", "method": {"name": "r²SCAN", "program": "The DFT code and BoltzTraP2 26.3.1", "known_error": "In our tests on 28 metals, its plasma frequencies missed the measured ones by 13% in the median and were mostly too high, most of all in the magnets Fe and FeSn, at 1.7 and 2.6 times the measured."}, "notes": ["BoltzTraP2 interpolated the bands from 1800 irreducible k-points. The sums over the Fermi surface are at 300 K, without spin–orbit coupling. The plasma frequency is Drude's, unscreened. All electrons are taken to have one mean free path λ, which isn't calculated. Correlations that make electrons heavier are left out.", "These are the figures of the magnetic order that is given, and can change much with that order.", "The remaining notes are on the crystal's structure and ground state.", "r²SCAN can give a metal moments that are too large, or that the real one lacks, and can choose the wrong order."], "values": {"plasma_frequency_eV": 2.93, "rms_fermi_velocity_1e5_m_per_s": 3.11, "resistivity_times_mean_free_path_1e-16_ohm_m2": 21.1, "lowest_plasma_frequency_eV": 2.34, "highest_plasma_frequency_eV": 3.18, "resistivity_times_mean_free_path_along_best_axis_1e-16_ohm_m2": 18.8, "resistivity_times_mean_free_path_along_worst_axis_1e-16_ohm_m2": 27.9, "spin_polarisation_of_current_percent": 25}, "structure": {"cell": {"a": 3.934, "c": 11.766}, "sites": [["Nb", "1a", 0, 0, 0], ["V", "2g", 0, 0, 0.339], ["Pt", "1c", 0.5, 0.5, 0], ["Pt", "2e", 0, 0.5, 0.5], ["Pt", "2h", 0.5, 0.5, 0.3338], ["Pt", "4i", 0, 0.5, 0.1667]], "relaxed_in": "r²SCAN", "starting_structure": "a calculated one from the Alexandria database"}, "ground_state": {"method": "r²SCAN", "program": "dft", "energy_above_hull_meV_per_atom": 20, "magnetic_order": "ferromagnetic"}, "notes_on_the_results": {"notes": ["The plasma frequency is 3.18 eV in the ab plane and 2.34 along c, with a root mean square of 2.93.", "The resistivity times λ is 18.8 × 10⁻¹⁶ Ω m² in the ab plane and 27.9 along c, with a harmonic mean of 21.1.", "The mean plasma frequency is 2.31 eV for the majority spin and 1.79 eV for the minority spin, which add in squares. In these sums the two spins have 0.40 and 0.12 states per eV and atom, with root-mean-square velocities of 2.79 and 4.02 × 10⁵ m/s. With one relaxation time, the current's spin polarisation is 25%, in favour of the majority spin."]}, "run_times": {"this_property": ["r²SCAN single point with band energies, 14 runs (12 atoms, 648 k-points, spin-polarised): from 22 s (bands at 56 k-points) to 57 s (bands at 320 k-points) on 16 vCPUs, summing to 8.2 min.", "BoltzTraP2, band interpolation and Boltzmann transport, 5 runs (12 atoms, 26 bands): from 9 s (56 irreducible k-points) to 52 s (1,800 irreducible k-points) on 4 vCPUs (AMD EPYC), summing to 1.7 min.", "Together these used 2.3 vCPU-hours."]}}